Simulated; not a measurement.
{"formula": "Ag3Sb", "space_group": "Pmm2", "property": "Bader charges", "method": {"name": "r²SCAN, with Bader's analysis of the density", "program": "our DFT code", "known_error": "In our tests on over 100 crystals, our DFT code's and VASP's mean charges of an element differed by 0.01 e in the median, and by about 0.3 e at most, in perchlorates, where our DFT code's match a calculation with all the electrons."}, "notes": ["A Bader charge is not an oxidation state: in a salt it's usually smaller, and in an alloy it also counts how the atoms share the space.", "Our own script averages the atoms' charges, and gives any maximum of the density on a bond between two like atoms of a non-metal or metalloid to those atoms.", "Electrons between the atoms, as in an electride, count as an atom's unless the density has a maximum there.", "The values leave out spin–orbit coupling.", "The remaining notes are on the crystal's structure and ground state.", "A real form can lie above another if it is made at high pressure or temperature. DFT can also misrank two forms, as r²SCAN puts rutile above anatase, and hcp Co above bcc."], "structure": {"cell": {"a": 3.261, "b": 4.681, "c": 5.165}, "sites": [["Ag", "1a", 0, 0, 0], ["Ag", "1b", 0, 0.5, 0.329], ["Ag", "1c", 0.5, 0, 0.4712], ["Sb", "1d", 0.5, 0.5, 0.82]], "relaxed_in": "r²SCAN", "starting_structure": "a calculated one from the Materials Project"}, "values": {"mean_charges_e": {"Ag": -0.01, "Sb": 0.02}, "mean_basin_volumes_Å3": {"Ag": 18.5, "Sb": 23.3}}, "ground_state": {"method": "r²SCAN", "program": "our DFT code", "energy_above_hull_meV_per_atom": 115, "magnetic_order": "none"}, "notes_on_the_results": {"notes": ["The remaining notes are on the crystal's structure and ground state.", "Another structure of this formula, a measured one (COD 1510041) in space group Pmmn, lies 70 meV per atom below the crystal."]}, "run_times": {"this_property": ["Our DFT code, r²SCAN single point with Bader charges (4 atoms, 2,520 k-points): 63 s on 4 vCPUs (Intel Xeon)."]}}